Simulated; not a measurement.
{"title": "On β-ZrF₄(100) with one added ZrF₄ unit, one Zr atom takes 3 OCH₃ in exchange for the surface's halide", "sort": "ligand exchange", "process": "A model of a step in thermal atomic layer etching. Materials and reagents are varied systematically, so this pair needn't be a known or workable etch.", "surface": "β-ZrF₄(100) with one added ZrF₄ unit. The reacting atom is the added Zr. As prepared it has 6 F as neighbours, of which 2 F are terminal. But the starting surface here is a rebuilt form that a search found, 0.06 eV below the prepared one in r²SCAN+rVV10, in which the Zr atom has 6 F as neighbours.", "notation": "Each energy is that of its equation's right side less the left, so it's negative where energy is released. What isn't in square brackets is a gas.", "series": [{"series": "On fluorides and fluorinated surfaces, a metal atom takes 3 OCH₃ in exchange for the surface's halide", "what_changes": "the surface", "here": "β-ZrF₄(100) with one added ZrF₄ unit"}, {"series": "On surfaces of ZrF₄, a metal atom takes 3 OCH₃ in exchange for the surface's halide", "what_changes": "the face or the site", "here": "β-ZrF₄(100) with one added ZrF₄ unit"}, {"series": "On β-ZrF₄(100) with one added ZrF₄ unit, one Zr atom takes 3 of an anionic ligand in exchange for the surface's halide", "what_changes": "the ligand", "here": "OCH₃"}, {"series": "On β-ZrF₄(100) with one added ZrF₄ unit, one Zr atom takes one OCH₃ after another", "what_changes": "their number", "here": 3}], "method": {"slab": "The slab was cut from the crystal, at r²SCAN+rVV10's lattice, as a stoichiometric and nonpolar one whose ending the learned potential PET-MAD chose. Both its sides were relaxed in r²SCAN+rVV10 before its lowest atoms were held. One formula unit was then put on top, in the lowest place that the potential found, as a model of a rough surface. A search with that potential then led to a lower form of its top, which DFT confirmed and relaxed. For this record DFT relaxed all but the 54 held atoms of the slab's 165 (Zr₃₃F₁₃₂), in a periodic cell of 12.59 by 12.59 Å at 75° (1.54 nm²) that is 35 Å high.", "dft": "Plane-wave PAW DFT in our DFT code, with a cutoff of 570 eV (around which the plane waves fade out), the Γ point alone, Gaussian smearing of 0.02 eV and a dipole correction. Each gas is one molecule in a box, at the same cutoff. Structures were converged on r²SCAN+rVV10's own forces, to 0.03 eV/Å unless a doubt says otherwise, by our optimiser, in which a learned potential only chooses the next point. Each energy is then a single point with a search for lower electronic states, magnetic ones included. The values in HSE06-D3(BJ), rev-vdW-DF2, RPBE and ωB97M-V are such single points on r²SCAN+rVV10's structures, and not those methods' own minima or saddles. RPBE has no dispersion term, so can put a state that dispersion binds, as it does a large adsorbed molecule, far too high.", "search": "Each changed surface was searched with the potential PET-MAD-S 1.6, learned from r²SCAN without spin, with D3(BJ) added, in 432 to 480 relaxations from random starts, short hot dynamics, ligands placed anew and hops of anions. Only forms in which every ligand is whole and bonded to the reacting atom, and no other metal atom has moved by over 1.6 Å, were counted. Those counts include a deeper search, from new starts and with more moves of anions, for the surface with 2 OCH₃ on its Zr atom and 2 F fewer, the surface with 3 OCH₃ on its Zr atom and 3 F fewer and the surface without its Zr atom and 4 F. The vacancy was also searched without the limit on moves, which gained 0.1 eV at most. More starts were then made from these states' forms and their relatives' (with other ligands, or more or fewer, on this slab or a like one), and most were first relaxed and ranked with a second learned potential. Such a start led DFT to the given form of [the starting surface]. This record's counts and times leave out that ranking, and the starts that weren't kept. Molecules' shapes and spins were searched with the learned potential OrbMol-v2. DFT relaxed the lowest one or few of each, and its own lowest is given. A lower form may exist.", "crystal": "The bulk crystal is ZrF₄ in the space group C2/c, relaxed in r²SCAN+rVV10, with a 3×3×4 mesh of k-points."}, "known_errors": ["This sort missed our check against the temperatures at which chlorosilanes and TiCl₄ begin to etch fluoride powders, which tests only an order. Over 17 cases, the energy of an atom's whole removal from one flat face in r²SCAN+rVV10 put 28 of 38 like pairs (74%) in the measured order, where the mark was 75% and chance gives 50%. Those cases rest on seven slabs, and no other ligand or sort of surface was tested.", "A search with twice the effort and another seed led DFT to a form of one of the changed surfaces over 0.1 eV lower in 11 of 46 repeated cases (by up to 1.33 eV). Those repeats were made without any deeper search. On halides, slabs with 1.5 to 2.1 times the atoms changed 12 cases' energies by 0.076 eV on average (2.1% of their mean size), and by at most 0.22. VASP, on the same structures and where it found the same total moments, changed 26 cases' energies by 0.035 eV on average (1.3% of their mean size), and by at most 0.18. A finer k-mesh changed 24 cases' energies by 0.007 eV on average (0.2% of their mean size), and by at most 0.08.", "With two or more ligands on the atom, one search alone can miss a far lower form. ", "Molecules and crystals passed our check of the changes between like cases, against measured or tabulated enthalpies, which include the vibrations that these energies lack. r²SCAN+rVV10's mean errors, with their shares of the enthalpies' mean size, were 0.17 eV (5%) for 19 sublimations of halides, 0.10 eV (9%) for 13 gaseous dimers and adducts, 0.31 eV (33%) for 9 gas reactions that each exchange two to four F for Cl (half of it from InF₃ alone) and 0.33 eV (35%) for 4 reactions that form gaseous acetylacetonates. In the first two groups its values mostly lie above the enthalpies. On r²SCAN+rVV10's structures the four shares were 4, 8, 50 and 52% in HSE06-D3(BJ); 11, 10, 39 and 46% in rev-vdW-DF2; 43, 42, 41 and 53% in RPBE; 4, 5, 35 and 24% in ωB97M-V.", "Energies are electronic ones, extrapolated to no smearing, with no zero-point, thermal or entropy terms and no spin–orbit coupling. They hold for this slab and coverage, and the slab's size wasn't varied for this case.", "These are differences between minima. No barrier was calculated, nor any decomposition of the ligands, and each gas is the one written molecule, though some would condense or form larger ones."], "values": [{"quantity": "energy to take up the last ligand from its acid", "definition": "[the surface with 2 OCH₃ on its Zr atom and 2 F fewer] + CH₃OH → [the surface with 3 OCH₃ on its Zr atom and 3 F fewer] + HF", "eV": {"r²SCAN+rVV10": 0.09, "HSE06-D3(BJ)": 0.01, "rev-vdW-DF2": -0.02, "RPBE": 0.11, "ωB97M-V": 0.09}, "agreement": "The 4 methods with dispersion lie on both sides of zero, and span 0.11 eV. RPBE, without dispersion, has the same sign as r²SCAN+rVV10."}, {"quantity": "energy for the atom to leave with its ligands", "definition": "[the surface with 3 OCH₃ on its Zr atom and 3 F fewer] → [the surface without its Zr atom and 4 F] + ZrF(OCH₃)₃", "eV": {"r²SCAN+rVV10": 3.14, "HSE06-D3(BJ)": 2.74, "rev-vdW-DF2": 2.49, "RPBE": 0.43, "ωB97M-V": 3.1}, "agreement": "The 4 methods with dispersion agree on the sign, and span 0.65 eV, or 21% of r²SCAN+rVV10's value. RPBE, without dispersion, has the same sign as r²SCAN+rVV10."}, {"quantity": "energy for the atom to leave as its plain halide", "definition": "[the starting surface] → [the surface without its Zr atom and 4 F] + ZrF₄", "eV": {"r²SCAN+rVV10": 2.1, "HSE06-D3(BJ)": 1.54, "rev-vdW-DF2": 1.21, "RPBE": -0.87, "ωB97M-V": 2.12}, "agreement": "The 4 methods with dispersion agree on the sign, and span 0.91 eV, or 43% of r²SCAN+rVV10's value. RPBE, without dispersion, has the opposite sign to r²SCAN+rVV10."}, {"quantity": "energy of the whole removal from this site", "definition": "[the starting surface] + 3 CH₃OH → [the surface without its Zr atom and 4 F] + ZrF(OCH₃)₃ + 3 HF", "eV": {"r²SCAN+rVV10": 3.46, "HSE06-D3(BJ)": 2.74, "rev-vdW-DF2": 2.47, "RPBE": 0.62, "ωB97M-V": 3.4}, "agreement": "The 4 methods with dispersion agree on the sign, and span 0.99 eV, or 29% of r²SCAN+rVV10's value. RPBE, without dispersion, has the same sign as r²SCAN+rVV10."}, {"quantity": "energy of the whole removal from the bulk crystal", "definition": "[one Zr atom's share of the bulk crystal] + 3 CH₃OH → ZrF(OCH₃)₃ + 3 HF", "eV": {"r²SCAN+rVV10": 3.95, "HSE06-D3(BJ)": 3.49, "rev-vdW-DF2": 3.15, "RPBE": 1.87, "ωB97M-V": 3.91}, "agreement": "The 4 methods with dispersion agree on the sign, and span 0.80 eV, or 20% of r²SCAN+rVV10's value. RPBE, without dispersion, has the same sign as r²SCAN+rVV10."}, {"quantity": "energy to take up the last ligand from another reagent", "definition": "[the surface with 2 OCH₃ on its Zr atom and 2 F fewer] + Si(CH₃)₃(OCH₃) → [the surface with 3 OCH₃ on its Zr atom and 3 F fewer] + SiF(CH₃)₃", "eV": {"r²SCAN+rVV10": -0.45, "HSE06-D3(BJ)": -0.5, "rev-vdW-DF2": -0.53, "RPBE": -0.5, "ωB97M-V": -0.42}, "agreement": "The 4 methods with dispersion agree on the sign, and span 0.11 eV, or 24% of r²SCAN+rVV10's value. RPBE, without dispersion, has the same sign as r²SCAN+rVV10."}, {"quantity": "energy of the whole removal from this site by that reagent", "definition": "[the starting surface] + 3 Si(CH₃)₃(OCH₃) → [the surface without its Zr atom and 4 F] + ZrF(OCH₃)₃ + 3 SiF(CH₃)₃", "eV": {"r²SCAN+rVV10": 1.82, "HSE06-D3(BJ)": 1.22, "rev-vdW-DF2": 0.96, "RPBE": -1.22, "ωB97M-V": 1.85}, "agreement": "The 4 methods with dispersion agree on the sign, and span 0.89 eV, or 49% of r²SCAN+rVV10's value. RPBE, without dispersion, has the opposite sign to r²SCAN+rVV10."}], "notes": ["HSE06-D3(BJ), rev-vdW-DF2 and above all RPBE put the prepared surface below the rebuilt one, which shifts their values wherever only one side is rebuilt.", "With 3 OCH₃, the Zr atom has moved 2.9 Å from its place in the rebuilt surface."], "states": {"about": "All of these are r²SCAN+rVV10's, unless a key names another method. An atom's number is its place in the cell, and a bonded neighbour is any atom within about 1.3 times the sum of the covalent radii. A slab's gap and edges are those of the whole thin slab at its k-points, surface states and underside included, so they aren't the material's own. Where a molecule has no bound empty level, its LUMO is a state of its box. The dipole is the whole cell's, and is positive where its positive end is on top. Numbers differ from state to state. Positions are those of the reacting atom, its ligands and their bonded neighbours, or of the atoms around a vacancy, with the vacuum along +z.", "each": [{"state": "the starting surface", "formula": "Zr₃₃F₁₃₂", "other_starts_relaxed_by_dft_lie_higher_by_eV": [0.06], "bonded_neighbours_Å": {"Zr161": "F164 1.88, F146 2.00, F165 2.04, F162 2.07, F141 2.07, F163 2.08"}, "bonds_that_tie_it_to_the_surface_Å": {"Zr161": [2.0, 2.04, 2.07, 2.07, 2.08]}, "bader_charges_e": {"Zr161": 2.88}, "gap_eV": {"r²SCAN+rVV10": 5.35, "HSE06-D3(BJ)": 6.89}, "band_edges_from_the_vacuum_eV": {"r²SCAN+rVV10": {"highest_filled": -10.2, "lowest_empty": -4.84}, "HSE06-D3(BJ)": {"highest_filled": -11.37, "lowest_empty": -4.48}}, "dipole_e_Å": 0.36, "positions_Å": "F141 9.02 8.54 17.37; F146 10.94 7.50 18.76; Zr161 9.47 8.69 19.39; F162 7.69 9.72 19.18; F163 10.50 10.39 18.79; F164 9.75 8.88 21.24; F165 8.31 7.00 19.41"}, {"state": "the surface with 2 OCH₃ on its Zr atom and 2 F fewer", "formula": "Zr₃₃C₂H₆O₂F₁₃₀", "other_starts_relaxed_by_dft_lie_higher_by_eV": [0.09, 0.2, 0.2], "bonded_neighbours_Å": {"Zr161": "O169 1.87, O164 2.26, F162 1.92, F146 2.09, F163 2.13, F141 2.19"}, "bonds_that_tie_it_to_the_surface_Å": {"Zr161": [2.09, 2.13, 2.19]}, "ligands'_bonds_to_metal_atoms_Å": ["OCH₃: O164–Zr23 2.08, O164–Zr161 2.26", "OCH₃: O169–Zr161 1.87"], "rise_from_its_starting_place_Å": 0.38, "bader_charges_e": {"Zr161": 2.77, "O164": -1.2, "O169": -1.18, "sum over the ligands": -1.09}, "gap_eV": {"r²SCAN+rVV10": 3.37, "HSE06-D3(BJ)": 4.55}, "dipole_e_Å": 0.63}, {"state": "the surface with 3 OCH₃ on its Zr atom and 3 F fewer", "formula": "Zr₃₃C₃H₉O₃F₁₂₉", "other_starts_relaxed_by_dft_lie_higher_by_eV": [0.0, 0.13, 0.23, 0.27, 0.69], "bonded_neighbours_Å": {"Zr160": "O163 1.88, O168 2.13, O173 2.14, F119 1.90, F126 2.18, F145 2.31"}, "bonds_that_tie_it_to_the_surface_Å": {"Zr160": [2.18, 2.31]}, "ligands'_bonds_to_metal_atoms_Å": ["OCH₃: O163–Zr160 1.88", "OCH₃: O168–Zr26 2.08, O168–Zr160 2.13", "OCH₃: O173–Zr23 2.08, O173–Zr160 2.14"], "rise_from_its_starting_place_Å": 0.45, "bader_charges_e": {"Zr160": 2.7, "O163": -1.19, "O168": -1.22, "O173": -1.22, "sum over the ligands": -1.69}, "gap_eV": {"r²SCAN+rVV10": 3.63, "HSE06-D3(BJ)": 4.79}, "band_edges_from_the_vacuum_eV": {"r²SCAN+rVV10": {"highest_filled": -8.08, "lowest_empty": -4.45}, "HSE06-D3(BJ)": {"highest_filled": -8.9, "lowest_empty": -4.11}}, "dipole_e_Å": 0.7, "positions_Å": "Zr23 11.29 11.32 16.98; Zr26 12.36 7.14 17.00; F119 13.23 9.75 21.44; F126 14.06 10.16 18.84; F145 11.89 9.27 17.56; Zr160 12.28 9.40 19.83; O163 10.65 8.86 20.60; C164 9.46 8.46 21.25; H165 9.34 7.38 21.16; H166 8.61 8.95 20.78; H167 9.51 8.74 22.30; O168 12.69 7.47 19.03; C169 13.15 6.54 20.04; H170 12.68 5.57 19.87; H171 14.23 6.45 19.98; H172 12.86 6.91 21.02; O173 11.40 11.19 19.05; C174 10.74 12.03 20.04; H175 11.19 11.84 21.01; H176 10.90 13.07 19.77; H177 9.68 11.79 20.06"}, {"state": "CH₃OH", "formula": "CH₄O", "bonded_neighbours_Å": {"H1": "O2 0.96"}, "bader_charges_e": {"H1": 0.56, "O2": -1.11}}, {"state": "HF", "formula": "HF", "bonded_neighbours_Å": {"H1": "F2 0.92"}, "bader_charges_e": {"H1": 0.72, "F2": -0.72}}, {"state": "the surface without its Zr atom and 4 F", "formula": "Zr₃₂F₁₂₈", "other_starts_relaxed_by_dft_lie_higher_by_eV": [0.28], "bonded_neighbours_Å": {"F141": "Zr21 1.88", "F160": "Zr23 1.87", "Zr21": "F141 1.88, F142 1.91, F114 2.12, F111 2.14, F127 2.17, F110 2.21, F128 2.25", "Zr30": "F147 1.87, F128 2.02, F117 2.04, F134 2.04, F139 2.05, F109 2.12", "Zr26": "F148 1.87, F118 2.07, F122 2.08, F120 2.08, F125 2.10, F126 2.15, F121 2.20", "Zr22": "8 F at 2.07 to 2.14"}, "gap_eV": {"r²SCAN+rVV10": 5.56, "HSE06-D3(BJ)": 7.06}, "dipole_e_Å": 0.02, "positions_Å": "Zr21 5.99 9.62 17.95; Zr22 8.85 8.41 15.14; Zr26 12.36 7.21 17.04; Zr30 7.30 5.73 17.91; F141 6.92 10.15 19.50; F160 11.33 11.30 18.92"}, {"state": "ZrF(OCH₃)₃", "formula": "ZrC₃H₉O₃F", "bonded_neighbours_Å": {"Zr1": "O13 1.92, O3 1.92, O8 1.92, F2 1.93"}, "bader_charges_e": {"Zr1": 2.65, "F2": -0.73, "O3": -1.25, "O8": -1.25, "O13": -1.25}, "homo_lumo_gap_eV": {"r²SCAN+rVV10": 6.31, "HSE06-D3(BJ)": 6.84}, "positions_Å": "Zr1 9.17 9.49 8.96; F2 10.93 8.96 8.37; O3 7.98 7.99 8.81; C4 7.02 6.97 8.75; H5 7.42 6.11 8.21; H6 6.74 6.65 9.75; H7 6.13 7.33 8.23; O8 9.28 10.07 10.79; C9 9.21 10.52 12.11; H10 10.21 10.54 12.55; H11 8.59 9.85 12.71; H12 8.79 11.52 12.16; O13 8.55 10.93 7.84; C14 8.00 11.98 7.10; H15 8.65 12.22 6.25; H16 7.02 11.69 6.71; H17 7.89 12.87 7.72"}, {"state": "ZrF₄", "formula": "ZrF₄", "bonded_neighbours_Å": {"Zr1": "F5 1.90, F3 1.90, F2 1.90, F4 1.90"}, "bader_charges_e": {"Zr1": 2.75, "F5": -0.69}}, {"state": "Si(CH₃)₃(OCH₃)", "formula": "SiC₄H₁₂O", "bonded_neighbours_Å": {"Si1": "O14 1.65, C6 1.86, C10 1.87, C2 1.87"}, "bader_charges_e": {"Si1": 3.05, "C10": -0.73, "O14": -1.42}}, {"state": "SiF(CH₃)₃", "formula": "SiC₃H₉F", "bonded_neighbours_Å": {"Si1": "F2 1.61, C11 1.86, C3 1.86, C7 1.86"}, "bader_charges_e": {"Si1": 3.06, "F2": -0.88, "C11": -0.75}}]}, "run_times": ["r²SCAN+rVV10 relaxation in our DFT code, with the learned potential PET-MAD choosing the steps, 16 runs (160 to 177 atoms): 61 to 399 s each on 16 vCPUs (AMD EPYC, AMD EPYC 9755, Intel Xeon).", "r²SCAN+rVV10 single point in our DFT code, with a search for lower electronic states, 16 runs (160 to 177 atoms): 142 to 354 s each on 16 vCPUs (AMD EPYC, AMD EPYC 9755, Intel Xeon, Intel Xeon 6975P-C).", "search for low forms with the learned potential PET-MAD and D3(BJ), 9 runs (160 to 177 atoms): 2,609 to 6,013 s each on 16 vCPUs (AMD EPYC, Intel Xeon).", "search for low forms with the learned potential PET-MAD and D3(BJ) (165 atoms): 3,458 s on 32 vCPUs (AMD EPYC).", "rev-vdW-DF2 single point in our DFT code, with a search for lower electronic states, 5 runs (160 to 177 atoms): 81 to 187 s each on 16 vCPUs (AMD EPYC, AMD EPYC 9755, Intel Xeon 6975P-C).", "RPBE single point in our DFT code, with a search for lower electronic states, 5 runs (160 to 177 atoms): 77 to 172 s each on 16 vCPUs (AMD EPYC, AMD EPYC 9755, Intel Xeon).", "HSE06-D3(BJ) single point in our DFT code, with a search for lower electronic states, 3 runs (165 to 177 atoms): 23 to 27 s each on one H100.", "ωB97M-V single point in our DFT code, with a search for lower electronic states, 3 runs (165 to 177 atoms): 79 to 88 s each on one H100.", "search for a molecule's low forms with the learned potential OrbMol-v2, 6 runs (2 to 18 atoms): 9 to 38 s each on 8 vCPUs (AMD EPYC, Intel Xeon).", "r²SCAN+rVV10 relaxation of a molecule in our DFT code, with the learned potential OrbMol-v2 choosing the steps, 6 runs (2 to 18 atoms): 12 to 59 s each on 16 vCPUs (AMD EPYC, Intel Xeon).", "r²SCAN+rVV10 single point of a molecule in our DFT code, with a search for lower electronic states, 5 runs (2 to 18 atoms): 32 to 57 s each on 8 vCPUs (AMD EPYC).", "rev-vdW-DF2 single point of a molecule in our DFT code, with a search for lower electronic states, 5 runs (2 to 18 atoms): 18 to 36 s each on 8 vCPUs (AMD EPYC).", "RPBE single point of a molecule in our DFT code, with a search for lower electronic states, 5 runs (2 to 18 atoms): 9 to 18 s each on 8 vCPUs (AMD EPYC).", "HSE06-D3(BJ) single point of a molecule in our DFT code, with a search for lower electronic states, 3 runs (2 to 14 atoms): 19 to 38 s each on 8 vCPUs (AMD EPYC).", "ωB97M-V single point of a molecule in our DFT code, with a search for lower electronic states, 2 runs (2 to 6 atoms): 66 to 80 s each on 8 vCPUs (AMD EPYC).", "HSE06-D3(BJ) single point in our DFT code, with a search for lower electronic states, 2 runs (160 atoms): 21 to 22 s each on one H200.", "ωB97M-V single point in our DFT code, with a search for lower electronic states, 2 runs (160 atoms): 59 to 61 s each on one H200.", "r²SCAN+rVV10 single point of a molecule in our DFT code, with a search for lower electronic states (17 atoms): 58 s on 16 vCPUs (AMD EPYC).", "rev-vdW-DF2 single point of a molecule in our DFT code, with a search for lower electronic states (17 atoms): 28 s on 16 vCPUs (AMD EPYC).", "RPBE single point of a molecule in our DFT code, with a search for lower electronic states (17 atoms): 19 s on 16 vCPUs (Intel Xeon).", "HSE06-D3(BJ) single point of a molecule in our DFT code, with a search for lower electronic states (17 atoms): 60 s on 16 vCPUs (Intel Xeon).", "ωB97M-V single point of a molecule in our DFT code, with a search for lower electronic states (17 atoms): 386 s on 16 vCPUs (Intel Xeon).", "HSE06-D3(BJ) single point of a molecule in our DFT code, with a search for lower electronic states, 2 runs (5 to 18 atoms): 10 to 12 s each on one H200.", "ωB97M-V single point of a molecule in our DFT code, with a search for lower electronic states, 3 runs (5 to 18 atoms): 14 to 20 s each on one H200.", "a run of our DFT code that needed more memory (14 atoms): 55 s on 8 vCPUs (AMD EPYC).", "r²SCAN+rVV10 single point of the bulk crystal in our DFT code, with a search for lower electronic states (30 atoms): 18 s on 16 vCPUs (AMD EPYC).", "rev-vdW-DF2 single point of the bulk crystal in our DFT code, with a search for lower electronic states (30 atoms): 11 s on 16 vCPUs (AMD EPYC).", "RPBE single point of the bulk crystal in our DFT code, with a search for lower electronic states (30 atoms): 10 s on 16 vCPUs (AMD EPYC).", "HSE06-D3(BJ) single point of the bulk crystal in our DFT code, with a search for lower electronic states (30 atoms): 23 s on one H200.", "ωB97M-V single point of the bulk crystal in our DFT code, with a search for lower electronic states (30 atoms): 36 s on one H200."]}